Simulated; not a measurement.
{"property": "migration barrier of a dopant or an impurity", "host": "W", "host_structure": "bcc", "guest": "C", "defect": "interstitial C", "definition": "The highest point of the lowest path that was found on which the guest can travel without end in at least one direction, counted from the defect's lowest form (a form is a relaxed local minimum). As for diffusion in equilibrium, the path needn't pass through that form, though a guest that starts there has to get out of it first. The guest may take a host atom's site while that atom stays beside it (within 3.3 Å for the lowest form, unless the path has a lower one, and about 4.7 Å on the way). It leaves out the energy to form the defect, and any trapping at others.", "method": "Plane-wave PAW DFT in our DFT code, on the host's r²SCAN lattice, with the supercell fixed and all atoms free. Forms were relaxed from many starts and joined by climbing-image elastic bands, in r²SCAN at 420 eV, in 128 sites with 2×2×2 k-points. In all it took 13 relaxations and 10 bands in r²SCAN. r²SCAN's barrier is from single points on the deciding structures, at 520 eV with 4×4×4 k-points. It has no spin polarisation. There is no zero-point, thermal, spin–orbit or added dispersion term.", "known_errors": "r²SCAN missed 13 measured barriers of H, C, N and O in elemental metals by 0.18 eV on average (at worst 0.60 too high). No compound was checked. The search can miss a lower form or path. A second one, with other random starts and twice the effort, moved 3 of 97 barriers by over 0.1 eV. VASP, on the same structures, came within 0.02 eV of 18 r²SCAN barriers of closed-shell defects in hosts with a gap, on average, and 0.11 at worst.", "migration_barrier_eV": {"r2SCAN": 1.65}, "r2SCAN_barrier_is_for_travel": "in all three dimensions", "directions": {"about": "These are r²SCAN's as relaxed, and those by extent count from form A. Directions and planes are in the conventional cell, and stand for their equivalents, which together may span more dimensions than one path does. All but the lowest had a lighter search, and so are upper bounds.", "r2SCAN_barriers_by_extent_of_travel_eV": {"in all three dimensions": 1.6}}, "path": {"about": "Structures and energies here are r²SCAN's as relaxed, before the final single points, and energies count from form A. A letter stands for all of a form's copies by symmetry, and a hop may be taken either way. Up to five of the lowest forms are listed, with those on the path. Other atoms than those named may lie well off their sites.", "forms": {"A": {"r2SCAN_energy_eV": 0.0, "is": "C between the sites. Nearest to the guest are 2 W at 1.93 Å and 4 W at 2.20 Å."}}, "hops": [{"hop": 1, "between": ["A", "A"], "largest_moves": "C by 1.6 Å", "r2SCAN_energies_along_it_eV": [0.0, 0.72, 1.6, 1.23, 0.41, 0.0], "is_the_highest": true}], "a_sequence_of_hops_that_repeats": [1], "at_the_highest_saddle": "Nearest to the guest are 4 W at 1.99 Å."}, "r2SCAN_as_relaxed_by_sites_in_the_supercell_eV": {"128": 1.6}, "structures": {"about": "The cells are the host's r²SCAN ones. The atoms are those within 4.5 Å of the guest, in Å from it, as r²SCAN relaxed them. The saddle needn't lie beside the lowest form.", "space_group": "Im-3m (229)", "conventional_cell_ang": [[3.169, 0.0, 0.0], [0.0, 3.169, 0.0], [0.0, 0.0, 3.169]], "supercell_ang": [[0.0, 12.676, 0.0], [12.676, 0.0, 0.0], [0.0, 0.0, -12.676]], "lowest_form": ["C 0.00 0.00 0.00", "W 0.00 1.93 0.00", "W 0.00 -1.93 0.00", "W -1.55 0.00 -1.55", "W 1.55 0.00 -1.55", "W -1.55 0.00 1.55", "W 1.55 0.00 1.55", "W -3.17 -1.61 0.00", "W -3.17 1.61 0.00", "W 0.00 -1.61 3.17", "W 0.00 1.61 3.17", "W 0.00 -1.61 -3.17", "W 0.00 1.61 -3.17", "W 3.17 -1.61 0.00", "W 3.17 1.61 0.00", "W -1.62 -3.21 1.62", "W -1.62 3.21 1.62", "W 1.62 -3.21 1.62", "W -1.62 -3.21 -1.62", "W 1.62 3.21 1.62", "W -1.62 3.21 -1.62", "W 1.62 -3.21 -1.62", "W 1.62 3.21 -1.62"], "highest_saddle": ["C 0.00 0.00 0.00", "W -0.80 0.00 1.82", "W 0.80 1.82 0.00", "W -0.80 0.00 -1.82", "W 0.80 -1.82 0.00", "W 2.36 0.00 1.58", "W -2.36 1.58 0.00", "W 2.36 0.00 -1.58", "W -2.36 -1.58 0.00", "W 0.81 1.61 3.19", "W 0.81 -1.61 3.19", "W -0.81 3.19 1.61", "W 0.81 1.61 -3.19", "W -0.81 -3.19 1.61", "W -0.81 3.19 -1.61", "W 0.81 -1.61 -3.19", "W -0.81 -3.19 -1.61", "W 3.95 1.59 0.00", "W 3.95 -1.59 0.00", "W -3.95 0.00 1.59", "W -3.95 0.00 -1.59", "W -2.40 1.61 3.21", "W 2.40 3.21 1.61", "W 2.40 -3.21 1.61", "W -2.40 -1.61 3.21", "W 2.40 3.21 -1.61", "W -2.40 1.61 -3.21", "W 2.40 -3.21 -1.61", "W -2.40 -1.61 -3.21"]}, "warnings_in_any_run_including_those_set_aside": {"cutoff_below_recommended": "The cutoff of 420 eV is below the recommended 500 eV."}, "run_times": ["a stretch of the search, which is many r²SCAN relaxations and elastic bands, in our DFT code, 2 runs (129 atoms): 1,477 to 7,042 s each on 32 vCPUs (AMD EPYC).", "r²SCAN single point, at the higher cutoff and on the finer mesh, in our DFT code, 2 runs (129 atoms): 357 to 361 s each on 16 vCPUs (AMD EPYC).", "r²SCAN single point, at the higher cutoff and on the finer mesh, in our DFT code, 2 runs (129 atoms): 437 to 471 s each on 32 vCPUs (AMD EPYC)."]}